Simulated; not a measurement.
{"formula": "La2Ti3VO10", "space_group": "I-4m2", "property": "relaxed structure and formation energy", "method": {"name": "r²SCAN", "program": "dft", "known_error": "On oxides and halides in our tests, it missed measured formation enthalpies by 0.07 eV per atom and volumes by 1% on average. Its competing phases and elements may have used any of our builds. Put on one zero, their energies agreed within 0.13 meV per atom in nine of ten, but about one magnetic run in fifty ended in another state."}, "notes": ["A learned potential took the relaxation's first steps, and DFT finished it. No distortion of lower symmetry was looked for, except any that an order of spins or orbitals brings, so the crystal may be unstable against one.", "The hull is built from a list of measured and predicted phases of these elements, in the same method. Most of those were relaxed by a learned potential and then loosely by DFT, which in a few left the potential's cell as it was.", "In our tests the cohesive energies of 22 transition metals missed by 0.4 eV per atom on average, and a compound carries its elements' errors in proportion.", "The states at the Fermi level are averaged over about 0.1 eV.", "A label such as Ti1 counts that element's sites, in the structure's order.", "Our list of phases has no other structure of this formula, so none was compared.", "The relaxed crystal is itself among the listed phases, one from the Materials Project.", "Without a U, r²SCAN can turn an insulating oxide or halide with moments into a metal.", "r²SCAN can give a metal moments that are too large, or that the real one lacks, and can choose the wrong order."], "caution": "Some of these results are doubtful; see the notes after them.", "structure": {"cell": {"a": 3.919, "c": 24.162}, "sites": [["La", "4e", 0, 0, 0.4138], ["Ti", "2a", 0, 0, 0], ["Ti", "4e", 0, 0, 0.1666], ["V", "2c", 0, 0.5, 0.25], ["O", "4e", 0, 0, 0.0793], ["O", "4e", 0, 0, 0.2427], ["O", "4f", 0, 0.5, 0.0022], ["O", "4f", 0, 0.5, 0.1613], ["O", "4f", 0, 0.5, 0.6489]], "relaxed_in": "r²SCAN", "before_relaxation": {"source": "a calculated one from the Alexandria database", "space_group": "I-4m2", "cell": {"a": 3.949, "c": 24.838}, "sites": [["La", "4e", 0, 0, 0.4153], ["Ti", "2a", 0, 0, 0], ["Ti", "4e", 0, 0, 0.1619], ["V", "2c", 0, 0.5, 0.25], ["O", "4e", 0, 0, 0.078], ["O", "4e", 0, 0, 0.237], ["O", "4f", 0, 0.5, 0.0025], ["O", "4f", 0, 0.5, 0.1597], ["O", "4f", 0, 0.5, 0.6446]]}}, "values": {"formation_energy_eV_per_atom": -3.376, "energy_above_hull_meV_per_atom": 59, "cohesive_energy_eV_per_atom": 6.81, "band_gap_eV": 0.0, "states_at_fermi_level_per_eV_per_atom": 0.16, "unenhanced_sommerfeld_coefficient_mJ_per_K2_per_mol_of_atoms": 0.38, "density_g_per_cm3": 5.66, "volume_Å3_per_atom": 11.6, "magnetic_order": "antiferromagnetic", "kind_of_order_is_decided_in_this_method": true, "net_moment_μB_per_formula_unit": 0.0, "dimensions_of_bonding": 3, "is_polar": false, "nearest_neighbours_Å": {"Ti–O": 1.84, "V–O": 1.97, "La–O": 2.48}, "neighbours": {"La": "12 O at 2.48 to 2.90 Å [LaO₁₂ cuboctahedron]", "Ti1": "6 O (2 at 1.92 and 4 at 1.96 Å) [TiO₆ octahedron]", "Ti2": "6 O at 1.84 to 2.11 Å [TiO₆ octahedron, uneven bonds, angles 78 to 102°]", "V": "6 O (4 at 1.97 and 2 at 2.14 Å) [VO₆ octahedron, angles 85 to 95°]", "O1 and O3": "2 Ti at 1.92 to 2.11 Å (177 to 180° apart) and 4 La at 2.78 to 2.90 Å", "O2": "1 Ti at 1.84 Å and 2 V at 1.97 Å", "O4": "2 Ti at 1.96 Å, 1 V at 2.14 Å and 2 La at 2.67 Å", "O5": "2 Ti at 2.01 Å (155° apart) and 2 La at 2.48 Å"}, "shortest_distances_of_other_pairs_Å": {"Ti–V": 2.81, "La–Ti": 3.38, "La–La": 3.92, "Ti–Ti": 3.92, "V–V": 3.92}, "lowest_mixture_of_other_formulas": [{"formula": "La2Ti2O7", "space_group": "P2_1", "share_of_atoms": 0.688, "formation_energy_eV_per_atom": -3.639, "structure_is_from": "the Materials Project"}, {"formula": "TiVO3", "space_group": "R3c", "share_of_atoms": 0.312, "formation_energy_eV_per_atom": -2.985, "structure_is_from": "the Materials Project"}], "energy_above_that_mixture_meV_per_atom": 59}, "notes_on_the_results": {"notes": ["Through its 12 O, La shares faces with 5 La and 8 Ti, and corners with 8 La and 2 V. Through its 6 O, Ti1 shares faces with 8 La, and corners with 6 Ti (Ti–O–Ti 177 to 180°). Through its 6 O, Ti2 shares faces with 4 La, edges with 2 V, and corners with 5 Ti (Ti–O–Ti 155 to 180°). Through its 6 O, V shares edges with 4 Ti, and corners with 4 La and 4 V (V–O–V 170°).", "The formation energy is relative to double hcp La, ω-Ti (lower in r²SCAN than its usual form), bcc V and O₂ molecules.", "A non-collinear magnetic order, of which none was calculated, is likely to be lower.", "In its magnetic order, a distortion shifts atoms by up to 0.04 Å, which is averaged out in the structure that is given. Before that averaging, V has 6 O at 1.96 to 2.18 Å."]}, "run_times": {"relaxation_and_ground_state": ["The learned potential PET-OMat, first guess at the structure, which DFT may not use (16 atoms): 13 s on 4 vCPUs (AMD EPYC).", "r²SCAN single point, 7 runs (16 atoms): from 22 s (49 k-points, spin-polarised) to 44 s (200 k-points, spin-polarised, light settings) on 4 vCPUs (Intel Xeon), summing to 3.7 min.", "r²SCAN single point, 11 runs (spin-polarised): from 16 s (32 atoms, 100 k-points, light settings) to 19 min (64 atoms, 144 k-points, light settings) on 16 vCPUs, summing to 28 min.", "r²SCAN relaxation, 4 runs: from 16 s (16 atoms, 200 k-points, 6 steps) to 3.8 min (32 atoms, 120 k-points, spin-polarised, 8 steps) on 16 vCPUs, summing to 5.2 min.", "r²SCAN single point with band energies (32 atoms, 320 k-points, bands at 225 k-points, spin-polarised): 2.8 min on 16 vCPUs (AMD EPYC).", "Together these used 10 vCPU-hours."]}}